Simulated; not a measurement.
{"step": "Ni(iPr-amd)2* → Ni(CH3CH(CH2)NC(CH3)NCH(CH3)CH3)(iPr-amd)* + H*", "covered_by": "iPr-amd*, 1 in the cell, or 0.6 a nm²", "abbreviations": {"iPr-amd": "N,N'-diisopropylacetamidinate, C8H17N2"}, "face": "NiAl(110)", "about": "Part of a network of reactions for the thermal atomic layer deposition of NiAl on itself. The slab was cut from the crystal at rev-vdW-DF2's lattice (a = 2.881 Å), and is 6.2 Å thick, with its lowest 50% of atoms held and Al and Ni outermost. In rev-vdW-DF2 it had the lowest surface energy of 8 endings of 5 low-index faces that aren't polar, each in its smallest cell, at chemical potentials midway between those of the film's equilibria with its two neighbouring solids. In rev-vdW-DF2's tests of this slab with Cl, CO and an adatom, a finer k-mesh than the energies' moved an energy of adsorption by up to 0.02 eV (1.2%), a wider cell (where the site was the same) by 0.01 eV (1.1%), and more held layers by 0.04 eV (2.9%), where the percentages are of those energies' mean size.", "method": "Plane-wave PAW DFT in our DFT code. rev-vdW-DF2 made the structures and vibrations, from starts that learned potentials proposed, and r²SCAN+rVV10, optB88-vdW and RPBE are single points on those structures. optB88-vdW is close kin to rev-vdW-DF2, so their agreement shows little. RPBE has no dispersion, so it binds large fragments too weakly, to the slab and to each other. A star marks what is adsorbed. Energies are electronic, with no zero-point energy unless they say so. PET-MAD ran with D3 dispersion. The slab is Al56Ni56, with its lowest 56 atoms held, in a cell of 1.64 nm² by 25 Å, with a dipole correction. Its k-mesh is 2×2 shifted for structures and 3×3 for energies, which are extrapolated from a Gaussian smearing of 0.2 eV. Each energy had a search for lower electronic states. rev-vdW-DF2's also tested for a magnet, and the other methods have spin only where it found one. In a bond or a structure the slab's atoms are marked (s) and the layer's (l), and z is from the slab's highest atom under the layer alone. Atoms count as bonded within 1.22 times the sum of their covalent radii plus 0.1 Å, and hollows of different stacking aren't told apart. Wavenumbers are with the slab held still, so by the reduced mass the stretch of a bond to one of its atoms is too low, by up to about half where that atom is much the lighter. The layer is held still too, so the stretch of a heavy atom's bond to one of its light atoms can be several times too low. The layer's copies are spectators, and whatever the equation names is added to them. Every structure has that same count, which stay whole on the slab but are arranged anew, and its energy is taken against the layer alone, as its own search arranged it, which needn't be the lowest way. What is added can squeeze the spectators into the rest of a small cell, which can cost more than on a wide face at this coverage. Only a metal atom that is added, bare or in a complex, may bond to spectators, and not if one of its ligands is their like. Any other bond to one counts as another species, and so as another step. Whether such a layer would form, or last at a process's temperature, isn't tested here. Each reactant and product is at its lowest found, in a cell of its own with the whole layer. But Ni(iPr-amd)2* was sought by landing the free molecule, so a lower form may lie behind a barrier. A path may pass through such a form, and the values still count from the given one.", "the_layer_alone_in_rev-vdW-DF2": {"copies_by_their_bonds": {"N to 1 Al (×2)": 1}}, "search": "The learned potential PET-MAD began 18 scans and 40 guesses with the bonds half made, tried tops in 112 further arrangements of the spectators, and refined the lowest. A further search put DFT's top on the clean face among the spectators. DFT tried only the lowest few paths, and a lower one may exist. Moves between sites, of the spectators too, are taken to be faster than the step.", "known_errors": ["Against 15 barriers of small molecules on Ru, Rh, Ir and NiAl, derived from measurements (three are those of functionals that match molecular beams, one of them RPBE), the mean absolute error was 0.41 eV (46% of the mean size) in rev-vdW-DF2, 0.50 (55%) in r²SCAN+rVV10, 0.35 (39%) in optB88-vdW and 0.16 (18%) in RPBE. On average rev-vdW-DF2 put the 7 from the gas 0.56 eV (77%) too low, the 5 splittings on the surface 0.29 eV (31%) too low and the 3 recombinations 0.28 eV (22%) too high. In rev-vdW-DF2, 29 differences between them of over 0.2 eV (0.87 on average) were 58% off, and 86% had the right sign. So rev-vdW-DF2 missed our pass mark (0.2 eV and 25%, with differences under 50% off and 85% right in sign). RPBE met it. Trends between faces are barely tested. No measured case had a halogen, a precursor or a large ligand, or was on Mo or a silicide.", "In all 26 whole reactions that were checked against tabulated enthalpies (of metal halides, carbonyls and RuO₄), all four methods put the way from the gaseous precursor to the film too far uphill, by a mean 1.6 to 1.9 eV a molecule (47% to 57% of the mean size). Their spread doesn't show this error, and how it's shared among the steps is unknown.", "That check is of clean faces. Among spectators only two values were checked, water's binding among O on Ru and CO's barrier to burning among O on Rh (with 0.44 of a layer, against the measured 0.5), and the mean absolute error was 0.18 eV (20% of the mean size) in rev-vdW-DF2, 0.33 (37%) in r²SCAN+rVV10, 0.18 (21%) in optB88-vdW and 0.27 (30%) in RPBE. These are too few for a pass.", "A lower arrangement may exist. A fragment that is no step's reactant has seldom had such a start.", "Of 161 random states and tops on covered faces, a search twice as long from another seed found one lower by over 0.1 eV for 29 (18%), by 1.12 eV at most, and only a higher one for 25. It found one for 1 of the 2 that had none.", "In 14 random cases with no spin in the narrower cells, VASP's r²SCAN+rVV10 gave the saddles' heights over their two ends within 0.008 eV of this program's on average (1.0% of their mean size), and 0.04 eV at worst."], "outcome": "The top is a saddle that was converged on DFT's forces, with a negative curvature along its mode. DFT relaxations from its two sides gave the structures before and after it. Those could stop at 0.05 eV/Å, so either may be a shelf and no true minimum.", "top_above_the_reactants_eV": {"covered": {"rev-vdW-DF2": 0.98, "r²SCAN+rVV10": 0.97, "optB88-vdW": 1.12, "RPBE": 1.14, "range": "0.17 eV, 16% of their mean size (0.15 eV without RPBE)"}, "clean": {"rev-vdW-DF2": 0.97, "r²SCAN+rVV10": 0.77, "optB88-vdW": 1.09, "RPBE": 1.24}}, "top_above_the_free_molecule_eV": {"covered": {"rev-vdW-DF2": -0.66, "r²SCAN+rVV10": -1.02, "optB88-vdW": -0.97, "RPBE": 3.16, "range": "4.18 eV, 288% of their mean size (0.36 eV without RPBE)", "signs": "differ, but only by RPBE's"}, "clean": {"rev-vdW-DF2": -1.1, "r²SCAN+rVV10": -1.46, "optB88-vdW": -1.27, "RPBE": 2.24}}, "rise_of_the_top_from_the_clean_face_eV": {"rev-vdW-DF2": 0.44, "r²SCAN+rVV10": 0.44, "optB88-vdW": 0.3, "RPBE": 0.92, "range": "0.62 eV, 118% of their mean size (0.14 eV without RPBE)", "signs": "agree"}, "rates": {"about": "By transition-state theory, at kT/h over the highest in free energy of the top and the two sides, with no tunnelling, diffusion or count of equivalent paths. Where two fragments meet, a constant is per site, and is to be multiplied by both coverages. The adsorbate's atoms vibrate harmonically on a rigid slab, with imaginary modes and those under 50 cm⁻¹ raised to that, which understates the entropy of what is loosely bound. They leave out the layer's own vibrations and the entropy of its arrangements. The products apart have no energy here, so no rise to them is counted.", "°C": [200, 300, 400], "forward": {"rev-vdW-DF2_zero_point_change_to_the_top_eV": -0.17, "rev-vdW-DF2_prefactor_over_the_top_at_300_°C_per_s": "1.1e+13", "log10_rate_constant_per_s": {"rev-vdW-DF2": [4.3, 5.9, 7.0], "r²SCAN+rVV10": [4.5, 6.0, 7.1], "optB88-vdW": [2.8, 4.7, 6.0], "RPBE": [2.7, 4.6, 5.9], "range": [1.8, 1.4, 1.2], "range_without_RPBE": [1.7, 1.3, 1.1]}}, "from_the_gas": {"about": "Of an ideal gas that is trapped at every collision, and then either leaves or takes this step, on 15 sites a nm². It assumes a free way to where the path begins, which may be a ready hole in the layer, so the real chance may be orders of magnitude lower.", "collisions_per_site_and_s_at_10_Pa": [4400.0, 4000.0, 3700.0], "log10_chance_per_collision_if_the_way_in_is_free": {"rev-vdW-DF2": [-0.7, -2.0, -2.9], "r²SCAN+rVV10": [0.0, 0.0, -0.4], "optB88-vdW": [0.0, -0.1, -0.7], "RPBE": [-41.3, -35.6, -31.5], "range": [41.3, 35.6, 31.1], "range_without_RPBE": [0.7, 2.0, 2.5]}}}, "in_rev-vdW-DF2": {"apart": {"Ni(iPr-amd)2*": "Ni to 2 Al and 1 Ni; N to 1 Al (×2)"}, "along_the_path": {"before": {"eV_against_the_top_on_the_structures_mesh": -0.97, "parting_C10–H11_Å": 1.1, "bonded": "Ni to 2 Al and 1 Ni; N to 1 Al (×2)"}, "top": {"eV_against_the_top_on_the_structures_mesh": 0.0, "parting_C10–H11_Å": 1.55, "bonded": "Ni to 2 Al and 1 Ni; N to 1 Al (×2); C to 1 Ni; H to 1 Ni"}, "after": {"eV_against_the_top_on_the_structures_mesh": -0.38, "parting_C10–H11_Å": 2.27, "bonded": "Ni to 2 Al and 1 Ni; N to 1 Al (×2); C to 1 Ni; H to 1 Al and 2 Ni"}}, "at_the_top": {"bonds_to_the_slab_Å": {"Ni1–Ni(s)": [2.31], "Ni1–Al(s)": [2.53, 2.8], "N7–Al(s)": [1.98], "C10–Ni(s)": [2.16], "H11–Ni(s)": [1.56], "N34–Al(s)": [1.97]}, "own_bonds_Å": {"C2–C6": 1.5, "Ni1–N7": 2.1, "C6–N7": 1.4, "N7–C8": 1.48, "C8–C10": 1.52, "C8–C14": 1.54, "Ni1–N18": 2.16, "C6–N18": 1.3, "N18–C19": 1.47, "C19–C21": 1.53, "C19–C25": 1.53, "C29–C33": 1.52, "C33–N34": 1.37, "N34–C35": 1.5, "C35–C37": 1.53, "C35–C41": 1.54, "Ni1–N45": 2.03, "C33–N45": 1.32, "N45–C46": 1.49, "C46–C48": 1.53, "C46–C52": 1.54}, "bader_charge_e": -1.52, "bader_charges_e": {"Ni1": 0.26, "C2": -0.01, "C6": 0.98, "N7": -1.28, "C8": 0.33, "C10": -0.2, "C14": 0.01, "N18": -1.13, "C19": 0.34, "C21": 0.01, "C25": 0.03, "C29": 0.01, "C33": 0.98, "N34": -1.31, "C35": 0.31, "C37": 0.02, "C41": 0.01, "N45": -1.1, "C46": 0.32, "C48": 0.01, "C52": 0.02}, "work_function_eV": {"the_layer_alone": 3.99, "with_it": 3.32}, "moment_of_the_cell_μB": 0.76, "wavenumbers_cm-1": "1008i 48 56 61 62 69 85 89 97 99 113 116 127 133 138 146 148 157 163 168 179 185 199 199 213 213 220 224 234 245 251 259 270 284 299 318 338 344 350 368 399 407 418 428 443 446 467 476 477 544 561 569 573 587 640 698 735 763 787 800 828 854 877 889 899 903 907 920 924 929 934 964 979 984 998 999 1012 1014 1042 1084 1102 1106 1110 1115 1120 1127 1137 1142 1150 1154 1178 1254 1266 1277 1279 1285 1305 1319 1324 1332 1334 1337 1343 1343 1346 1349 1355 1363 1366 1386 1400 1407 1411 1418 1421 1425 1427 1431 1432 1434 1435 1439 1442 1444 1448 1450 1453 1458 1473 1494 1580 1616 2764 2818 2901 2912 2913 2922 2923 2924 2934 2935 2941 2948 2972 2980 2982 2986 2986 2989 2991 2996 3002 3003 3003 3009 3010 3015 3027 3030 3031 3034 3035 3043 3130", "to_the_nearest_spectators_Å": ["H9–H(l) 2.08"], "structure_Å": "Ni1 0.00 0.00 1.65; C2 0.72 -3.71 3.14; H3 -0.14 -4.35 2.91; H4 1.57 -4.09 2.56; H5 0.97 -3.79 4.21; C6 0.46 -2.29 2.71; N7 -0.68 -1.96 1.96; C8 -1.96 -2.37 2.57; H9 -2.10 -3.46 2.39; C10 -3.11 -1.62 1.93; H11 -3.86 -2.31 0.76; H12 -4.04 -1.93 2.43; H13 -3.00 -0.54 2.12; C14 -1.98 -2.10 4.08; H15 -1.25 -2.71 4.63; H16 -2.98 -2.32 4.49; H17 -1.76 -1.03 4.26; N18 1.25 -1.28 2.88; C19 2.52 -1.41 3.59; H20 2.98 -2.38 3.31; C21 3.48 -0.30 3.18; H22 4.36 -0.27 3.85; H23 2.99 0.69 3.23; H24 3.85 -0.44 2.16; C25 2.29 -1.40 5.11; H26 1.94 -0.41 5.43; H27 1.55 -2.14 5.43; H28 3.24 -1.61 5.63; C29 -2.11 3.23 3.88; H30 -2.79 3.03 4.72; H31 -2.54 4.03 3.27; H32 -1.17 3.59 4.29; C33 -1.93 2.01 2.99; N34 -2.99 1.66 2.20; C35 -4.38 1.87 2.72; H36 -5.01 1.50 1.88; C37 -4.69 0.97 3.93; H38 -5.75 1.07 4.20; H39 -4.09 1.25 4.81; H40 -4.49 -0.09 3.71; C41 -4.90 3.29 2.99; H42 -4.47 4.02 2.29; H43 -4.72 3.64 4.01; H44 -5.99 3.29 2.82; N45 -0.77 1.38 2.93; C46 0.34 1.72 3.87; H47 1.04 0.89 3.70; C48 1.13 2.98 3.50; H49 1.98 3.09 4.20; H50 0.55 3.90 3.53; H51 1.55 2.87 2.48; C52 -0.02 1.60 5.36; H53 0.91 1.55 5.94; H54 -0.58 0.67 5.54; H55 -0.61 2.43 5.76; Al(s) -0.60 -2.17 -0.01; Al(s) 1.68 -0.57 -0.15; Ni(s) -0.78 0.39 -0.49; Ni(s) -3.05 -1.39 -0.22; Al(s) -2.96 1.23 0.28; H(l) -3.55 -4.56 3.41"}}, "notes": ["In RPBE the reactant lies above the free molecule at this structure, so barriers and rates from that state mean little there."], "doubts": ["The barrier to getting through the layer from the gas has no estimate here, and may be what limits this step."], "run_times": ["a search for a fragment's layers with the learned potential PET-MAD (274 atoms): 4,321 s on 16 vCPUs (AMD EPYC).", "anneals by molecular dynamics, and relaxations with a learned potential, and not DFT (139 atoms): 133 s on one shared H100.", "relaxations with a learned potential, and not DFT (139 atoms): 2 s on one shared H100.", "rev-vdW-DF2 relaxation of a slab in our DFT code, 5 runs (139 atoms): 253 to 486 s each on 16 vCPUs (AMD EPYC).", "rev-vdW-DF2 single point on a slab in our DFT code, with a search for lower electronic states, 3 runs (139 atoms): 71 to 593 s each on 16 vCPUs (AMD EPYC, Intel Xeon).", "a search for a fragment's poses with the learned potential PET-MAD (167 atoms): 935 s on 16 vCPUs (AMD EPYC).", "a search for a step's saddles with the learned potential PET-MAD, 3 runs (167 to 194 atoms): 935 to 3,392 s each on 16 vCPUs (AMD EPYC).", "a search for a fragment's poses among spectators with the learned potential PET-MAD (194 atoms): 1,810 s on 16 vCPUs (Intel Xeon).", "rev-vdW-DF2 search for a saddle and its ends in our DFT code, with the learned potential PET-MAD choosing the steps (194 atoms): 6,911 s on 16 vCPUs (AMD EPYC).", "r²SCAN+rVV10 single point on a slab in our DFT code, with a search for lower electronic states (139 atoms): 424 s on 16 vCPUs (Intel Xeon).", "optB88-vdW single point on a slab in our DFT code, with a search for lower electronic states (139 atoms): 91 s on 16 vCPUs (AMD EPYC).", "RPBE single point on a slab in our DFT code, with a search for lower electronic states (139 atoms): 128 s on 16 vCPUs (AMD EPYC).", "rev-vdW-DF2 single point on a slab in our DFT code, with a search for lower electronic states (194 atoms): 1,605 s on 32 vCPUs (Intel Xeon).", "r²SCAN+rVV10 single point on a slab in our DFT code, with a search for lower electronic states (194 atoms): 706 s on 32 vCPUs (AMD EPYC).", "optB88-vdW single point on a slab in our DFT code, with a search for lower electronic states (194 atoms): 588 s on 32 vCPUs (Intel Xeon).", "RPBE single point on a slab in our DFT code, with a search for lower electronic states (194 atoms): 500 s on 32 vCPUs (Intel Xeon).", "rev-vdW-DF2 force constants of an adsorbate by finite differences in our DFT code, 10 runs (194 atoms): 1,586 to 5,856 s each on 16 vCPUs (AMD EPYC, Intel Xeon)."]}